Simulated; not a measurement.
{"title": "H₂O replacing H on (*Ge)₂(*GeH)GeH, with NH₃ as the proton's relay, on Ge(100)-(2×1), with one H on each dimer atom", "sort": "exchange of an end group", "process": "chemical etching, by neutral molecules or atoms in a vacuum, with no ions, light or solvent", "equation": "(*Ge)₂(*GeH)GeH + H₂O(g) + NH₃(g) → (*Ge)₂(*GeH)Ge(OH) + H₂(g) + NH₃(g)", "notation": "A star marks an atom that is bound to the rest of the solid, a dot a dangling bond, and (g) one molecule or atom in the gas.", "surface": "Ge(100)-(2×1), with one H on each dimer atom.", "molecules": ["H₂O, water", "NH₃, ammonia"], "series": [{"series": "A molecule breaks one of a surface atom's bonds (the proton's relay: NH₃; the surface: Ge(100)-(2×1), with one H on each dimer atom; the site: 1; the bond: to H; the atom's end groups: H; the atom's bonds to the solid: 3)", "what_changes": "the etchant", "here": "H₂O"}, {"series": "A molecule breaks one of a surface atom's bonds (the etchant: H₂O; the surface: Ge(100)-(2×1), with one H on each dimer atom; the site: 1; the bond: to H; the atom's end groups: H; the atom's bonds to the solid: 3)", "what_changes": "the proton's relay", "here": "NH₃"}, {"series": "A molecule breaks one of a surface atom's bonds (the etchant: H₂O; the proton's relay: NH₃; the atom's end groups: H; the atom's bonds to the solid: 3; the kind of bond: an end group's)", "what_changes": "the surface and its site", "here": "Ge(100)-(2×1), with one H on each dimer atom; site 1; (*Ge)₂(*GeH)GeH; bond to H"}], "method": {"slab": "The slab was cut from the bulk crystal, with 7 atomic layers and an H-capped back. The lowest 2 layers and their H are held. For this record DFT relaxed all but the 32 held atoms of the slab's 80 (Ge₅₆H₂₄), in a periodic cell of 11.31 by 11.31 Å at 90° (1.28 nm²) that is 27.5 Å high. The cell's sides and the held atoms' places were set beforehand, with our DFT code, another plane-wave PAW code.", "dft": "Plane-wave PAW DFT in VASP 6.6.1, with a cutoff of 500 eV, a 2×2 mesh of k-points shifted from Γ by 0.5 and 0.5 of a step, Gaussian smearing of 0.01 eV and a dipole correction. Each gas is one molecule in a box, at the same cutoff. The PAW datasets are VASP's Ge_GW, Ge_d, H_GW, N_GW_new and O_GW_new, whose projectors are applied in real space on slabs. Of an element's two, the one with the d shell as valence is for its atoms in the bonds that the search named, those that leave, those bound to N, O or F before the step, and a gas's. Structures were converged on r²SCAN+rVV10's own forces, to 0.045 eV/Å unless a doubt says otherwise, by our optimiser, in which a learned potential only chooses the next point. Each energy is then a single point from a fresh start, with its total moment held at a whole number. Where a closed shell on a slab had orbitals that polarise easily, or a narrow gap, a start with opposed moments was tried too, and a triplet if that won, if the gap was narrow or, in r²SCAN+rVV10, if one atom had filled and empty levels close together. A molecule with a small gap was tried at other total moments. Other methods began from r²SCAN+rVV10's moments, and on a slab kept an open shell's total. The lowest state is given, and that search can miss a lower one. The values in HSE06-D3(BJ), rev-vdW-DF2 and RPBE are such single points on r²SCAN+rVV10's structures, and not those methods' own minima or saddles. RPBE has no dispersion term, so can put a state that dispersion binds, as it does a large adsorbed molecule, far too high. Short launches in RPBE start each run, seed its spins, and print the charges of r²SCAN+rVV10's orbitals, which they then hold still. Their energies and forces, of which VASP can warn, aren't used. HSE06's exact exchange is on VASP's coarser grid (PRECFOCK = Fast), which by an estimate puts about 1% of such cases off by 0.02 to 0.05 eV, or over 10% of a small value.", "search": "Paths were searched with the potential PET-MAD (PET-MAD-S 1.6, learned from r²SCAN without spin), with D3(BJ) added. From 1 choice of reacting atoms it relaxed 179 poses with the bonds half made, tried to climb from 27 of them to saddles, and drove the bonds from 16 other starts, and found 21 paths, repeats included. 3 of the lowest paths were then tried in DFT. The record gives one that runs downhill from the gas if there is one, and otherwise the lowest, preferring those without side reactions. Each saddle has a negative curvature in DFT, and was followed down on both sides. A lower path, or another reaction altogether, may exist. Any barrier between the gas and the path's start wasn't searched for in DFT. Beside those counts, a second search from 40 new starts, with another learned potential, offered DFT one further path. The path that is given came from it. The lowest product was also sought by a second search, from new starts.", "clusters": "A value “on a cluster” is the slab's in HSE06-D3(BJ), plus the named method's less HSE06-D3(BJ)'s on H15Ge4NO, which is cut from each structure around the reacting atoms, with H on its 8 cut bonds. A gas is its own cluster. Those runs are PySCF's, all-electron and scalar-relativistic (X2C), with density fitting and no counterpoise correction. The functionals are in x2c-TZVPPall with added diffuse functions, and the VV10 and rVV10 terms are evaluated on densities that were converged without them. CCSD(T) is on restricted Hartree–Fock orbitals in x2c-TZVPPall, with a frozen core, and without the empty natural orbitals that MP2 and HSE06 hardly fill. MP2 adds those orbitals and the step to x2c-QZVPPall with diffuse functions, without extrapolating. Whatever the cluster leaves out, such as most of a molecule's binding by dispersion, stays the hybrid's. As a test of the cut, the change from r²SCAN+rVV10 to HSE06-D3(BJ) in the barrier differs by 0.00 eV between cluster and slab, or 0% of that value. In six steps of deposition, ωB97M-V's values on a cluster lay a mean 0.07 eV (6%) from its values on the whole slab in our DFT code, mostly binding more, and 0.19 eV (25%) for one adsorption.", "zero_point_terms": "They are harmonic, from the vibrations of 13 atoms at and around the reacting bonds, with all the others held. DFT's are from central differences of 0.03 Å, which soften the turning of an X–H, so that a free H₂'s or HF's reads up to about 200i cm⁻¹. "}, "known_errors": ["Where 17 saddles from the same search were set against experiments, mostly for small molecules on silicon and metals, r²SCAN+rVV10's energy from the gas was off by 0.38 eV on average (70% of their mean size), and too low in 16. Against seven measured activation energies of eliminations from silanes, halodisilanes and germanes in the gas, r²SCAN+rVV10 with zero-point terms was off by 0.18 eV on average (8%), and missed our mark on the changes between like reactions (0.28 eV off, or about 100% of their mean size). On those molecules ωB97M-V (7%) and CCSD(T) (5%) met our marks. The highest step of one atom's removal didn't predict the measured activation energies of eight whole etches of Si and SiO₂, and missed our mark. Three of those, all by halogens or their atoms, had a stage for which no path to a stable product was found, and the other five were off by 0.8 eV on average (about 80%). These checks, and any counts of repeated searches, are from calculations in our DFT code, another code. The quickest 26 of 28 steps that were searched afresh in both codes had the same sort of outcome, though in one a search found only a part of the path. Their r²SCAN+rVV10 barriers and other energies differed by a mean 0.018 eV (under 2%), and by at most 0.05 eV but for two reaction energies (0.13 and 0.28 eV), whose searches probably found different products. The other 2 weren't compared.", "In a random 44 steps with a whole barrier, a harder search from another seed moved that by a mean 0.04 eV (3%), and lowered no highest saddle by over 0.05 eV, but in two it found only a barrier 0.3 or 0.5 eV (5 or 48%) higher. Of eight with a partial or stray path, it lowered one by 1.05 eV (75% of those barriers' mean). Of 11 with no barrier, it gave a saddle in one. ", "Energies are electronic ones, extrapolated to no smearing, with no zero-point, thermal or entropy terms and no spin–orbit coupling. They hold for this slab and coverage, and the slab's size wasn't varied for this case."], "reacting_bonds": {"mechanism_searched": "The reacting Ge atom gains OH, and the H atom from which it parts gains H. The proton goes by way of NH₃, which takes it and gives up one of its own.", "site_and_mechanism": "by a relay", "bonds_to_form": ["Ge49–O81", "N84–H82", "H73–H85"], "bonds_to_break": ["O81–H82", "N84–H85", "Ge49–H73"]}, "outcome": "One saddle was found on the path.", "values": [{"quantity": "barrier", "definition": "The energy of the saddle less that of the adsorbed complex. The path itself starts 0.18 eV above the latter, and no barrier between those two was calculated.", "eV": {"r²SCAN+rVV10": 1.39, "CCSD(T) on a cluster": 1.84, "HSE06-D3(BJ)": 1.54, "rev-vdW-DF2": 1.26, "RPBE": 1.29, "ωB97M-V on a cluster": 1.76}, "agreement": "The slab's 3 methods with dispersion span 0.28 eV, or 20% of r²SCAN+rVV10's value.", "zero_point_term_to_add_eV": {"r²SCAN+rVV10": -0.06}}, {"quantity": "saddle's energy from the gas", "definition": "The energy of the saddle less that of the reactants apart. It's negative where the saddle lies below the gas's level.", "eV": {"r²SCAN+rVV10": 0.67, "CCSD(T) on a cluster": 1.21, "HSE06-D3(BJ)": 0.86, "rev-vdW-DF2": 0.61, "RPBE": 1.34, "ωB97M-V on a cluster": 1.1}, "agreement": "The slab's 3 methods with dispersion agree on the sign, and span 0.25 eV, or 37% of r²SCAN+rVV10's value. RPBE, without dispersion, has the same sign as r²SCAN+rVV10.", "zero_point_term_to_add_eV": {"r²SCAN+rVV10": 0.06}}, {"quantity": "reverse barrier", "definition": "The energy of the saddle less that of the path's end.", "eV": {"r²SCAN+rVV10": 1.13, "CCSD(T) on a cluster": 1.57, "HSE06-D3(BJ)": 1.21, "rev-vdW-DF2": 1.09, "RPBE": 1.13, "ωB97M-V on a cluster": 1.48}, "agreement": "The slab's 3 methods with dispersion span 0.12 eV, or 11% of r²SCAN+rVV10's value.", "zero_point_term_to_add_eV": {"r²SCAN+rVV10": 0.09}}, {"quantity": "largest rise", "definition": "Each method's own largest rise from one state to a later one, between the reactants and the products, among the states that it calculated. In r²SCAN+rVV10 it's from the adsorbed complex to the saddle.", "eV": {"r²SCAN+rVV10": 1.39, "CCSD(T) on a cluster": 1.84, "HSE06-D3(BJ)": 1.54, "rev-vdW-DF2": 1.26, "RPBE": 1.34, "ωB97M-V on a cluster": 1.76}, "agreement": "The slab's 3 methods with dispersion span 0.28 eV, or 20% of r²SCAN+rVV10's value.", "zero_point_term_to_add_eV": {"r²SCAN+rVV10": -0.06}}, {"quantity": "adsorption energy", "definition": "The energy of the adsorbed complex less that of the reactants apart. It's negative where the gas binds, before it reacts. Only places near the reacting sites were searched.", "eV": {"r²SCAN+rVV10": -0.72, "CCSD(T) on a cluster": -0.63, "HSE06-D3(BJ)": -0.68, "rev-vdW-DF2": -0.65, "RPBE": 0.04, "ωB97M-V on a cluster": -0.67}, "agreement": "The slab's 3 methods with dispersion agree on the sign, and span 0.07 eV, or 10% of r²SCAN+rVV10's value. RPBE, without dispersion, has the opposite sign to r²SCAN+rVV10.", "zero_point_term_to_add_eV": {"r²SCAN+rVV10": 0.12}}, {"quantity": "reaction energy", "definition": "The energy of the products apart less that of the reactants apart. It's negative where the step releases energy. The surface after was relaxed from this path's end, and may not be in its lowest form.", "eV": {"r²SCAN+rVV10": -0.01, "CCSD(T) on a cluster": 0.09, "HSE06-D3(BJ)": 0.12, "rev-vdW-DF2": -0.05, "RPBE": 0.08, "ωB97M-V on a cluster": 0.08}, "agreement": "The slab's 3 methods with dispersion disagree on the sign, and span 0.17 eV.", "zero_point_term_to_add_eV": {"r²SCAN+rVV10": -0.15}}, {"quantity": "reaction energy before anything leaves", "definition": "The energy of the path's end less that of the reactants apart.", "eV": {"r²SCAN+rVV10": -0.46, "CCSD(T) on a cluster": -0.36, "HSE06-D3(BJ)": -0.35, "rev-vdW-DF2": -0.48, "RPBE": 0.21, "ωB97M-V on a cluster": -0.39}, "agreement": "The slab's 3 methods with dispersion agree on the sign, and span 0.13 eV, or 28% of r²SCAN+rVV10's value. RPBE, without dispersion, has the opposite sign to r²SCAN+rVV10.", "zero_point_term_to_add_eV": {"r²SCAN+rVV10": -0.03}}, {"quantity": "desorption energy of what leaves", "definition": "The energy of the products apart less that of the path's end. It includes the surface's relaxation afterwards, and no barrier to it was searched for.", "eV": {"r²SCAN+rVV10": 0.45, "CCSD(T) on a cluster": 0.45, "HSE06-D3(BJ)": 0.48, "rev-vdW-DF2": 0.43, "RPBE": -0.12, "ωB97M-V on a cluster": 0.47}, "agreement": "The slab's 3 methods with dispersion agree on the sign, and span 0.05 eV, or 11% of r²SCAN+rVV10's value. RPBE, without dispersion, has the opposite sign to r²SCAN+rVV10.", "zero_point_term_to_add_eV": {"r²SCAN+rVV10": -0.12}}], "rate_constants": {"about": "log₁₀ of rates in s⁻¹ over one saddle at one site, by harmonic transition-state theory. Each takes its method's energies, and r²SCAN+rVV10's quantum vibrations of the atoms that the zero-point terms cover, with those under 50 cm⁻¹ raised to that. The spread is that of the methods with dispersion. It isn't the whole error, since tunnelling, other paths, anharmonic motion and the other atoms' entropy are left out. None is given where a barrier is too low for the theory, or from a molecule that the method binds by under 3kT. They haven't been checked against measurements, and aren't rates of growth or etching.", "tables": [{"of": "From the adsorbed complex over the saddle. The molecule can desorb instead, so this doesn't rank gases by how readily they react.", "rates": [{"celsius": 25, "log10_per_second": {"r²SCAN+rVV10": -11.4, "CCSD(T) on a cluster": -19.0, "HSE06-D3(BJ)": -13.9, "rev-vdW-DF2": -9.3, "RPBE": null, "ωB97M-V on a cluster": -17.7}, "spread_in_decades": 9.7}, {"celsius": 250, "log10_per_second": {"r²SCAN+rVV10": -2.1, "CCSD(T) on a cluster": -6.4, "HSE06-D3(BJ)": -3.5, "rev-vdW-DF2": -0.9, "RPBE": null, "ωB97M-V on a cluster": -5.7}, "spread_in_decades": 5.5}, {"celsius": 600, "log10_per_second": {"r²SCAN+rVV10": 2.8, "CCSD(T) on a cluster": 0.2, "HSE06-D3(BJ)": 2.0, "rev-vdW-DF2": 3.6, "RPBE": null, "ωB97M-V on a cluster": 0.7}, "spread_in_decades": 3.4}]}, {"of": "Backwards from the path's end over the saddle. The molecule can desorb instead, so this doesn't rank gases by how readily they react.", "rates": [{"celsius": 25, "log10_per_second": {"r²SCAN+rVV10": -9.8, "CCSD(T) on a cluster": -17.3, "HSE06-D3(BJ)": -11.2, "rev-vdW-DF2": -9.2, "RPBE": null, "ωB97M-V on a cluster": -15.8}, "spread_in_decades": 8.1}, {"celsius": 250, "log10_per_second": {"r²SCAN+rVV10": -1.6, "CCSD(T) on a cluster": -5.9, "HSE06-D3(BJ)": -2.4, "rev-vdW-DF2": -1.3, "RPBE": null, "ωB97M-V on a cluster": -5.1}, "spread_in_decades": 4.6}, {"celsius": 600, "log10_per_second": {"r²SCAN+rVV10": 2.5, "CCSD(T) on a cluster": 0.0, "HSE06-D3(BJ)": 2.1, "rev-vdW-DF2": 2.8, "RPBE": null, "ωB97M-V on a cluster": 0.5}, "spread_in_decades": 2.8}]}]}, "notes": ["A separate search over sites and conformers found no product of this equation alone that lies more than 0.05 eV below this path's."], "states": {"about": "All of these are r²SCAN+rVV10's, unless a key names another method. An atom's number is its place in the cell, and a bonded neighbour is any atom within about 1.3 times the sum of the covalent radii, which at a saddle can be a mere contact. Energies count from the surface before the step, with any arriving gas far away. An imaginary wavenumber is from DFT's curvature along a direction that the optimiser's model gave, so its size is roughly a lower limit. Stiff vibrations are the harmonic ones above 1300 cm⁻¹, of the atoms around the reacting bonds alone. A slab's gap and edges are those of the whole thin slab at its k-points, surface states and underside included, so they aren't the material's own. Those points omit Γ, so they can overstate even the slab's gap, and serve only to compare states. Where a molecule has no bound empty level, its LUMO is a state of its box. The dipole is the whole cell's, and is positive where its positive end is on top. Bader's charges are left out where their basins were doubtful, and on a slab with covalent bonds between like atoms, where their signs can mislead. Hirshfeld's are on another scale, and are usually several times smaller. ", "in_order": [{"state": "the surface before the step", "is": "a minimum", "lengths_Å": {"Ge49–H73": 1.54}, "stiff_vibrations_per_cm": [2051, 2076], "bonded_neighbours_Å": {"Ge49": "H73 1.54, Ge41 2.45, Ge42 2.45, Ge52 2.50", "H73": "Ge49 1.54"}, "hirshfeld_charges_e": {"Ge49": 0.06, "H73": -0.06}, "gap_eV": {"r²SCAN+rVV10": 1.39, "HSE06-D3(BJ)": 1.74}, "band_edges_from_the_vacuum_eV": {"r²SCAN+rVV10": {"highest_filled": -4.92, "lowest_empty": -3.54}, "HSE06-D3(BJ)": {"highest_filled": -5.11, "lowest_empty": -3.36}}, "dipole_e_Å": -0.02}, {"state": "the first arriving gas", "is": "a molecule of H₂O", "lengths_Å": {"O81–H82": 0.96}, "stiff_vibrations_per_cm": [1629, 3778, 3882], "bonded_neighbours_Å": {"O81": "H82 0.96, H83 0.96", "H82": "O81 0.96"}, "hirshfeld_charges_e": {"O81": -0.31, "H82": 0.15}, "homo_lumo_gap_eV": {"r²SCAN+rVV10": 7.19, "HSE06-D3(BJ)": 7.95}}, {"state": "the second arriving gas", "is": "a molecule of NH₃", "lengths_Å": {"N84–H85": 1.01}, "stiff_vibrations_per_cm": [1663, 1665, 3449, 3570, 3574], "bonded_neighbours_Å": {"N84": "H86 1.01, H85 1.01, H87 1.01", "H85": "N84 1.01"}, "hirshfeld_charges_e": {"N84": -0.3, "H85": 0.1}, "homo_lumo_gap_eV": {"r²SCAN+rVV10": 6.21, "HSE06-D3(BJ)": 6.75}}, {"state": "the adsorbed complex", "is": "a minimum off the path, the lowest that was found with the gas whole, which may lie at another site", "energy_eV": -0.72, "lengths_Å": {"N84–H82": 1.92, "O81–H82": 0.99, "N84–H85": 1.02, "O81–Ge42": 3.25, "O81–Ge49": 3.38}, "bonded_neighbours_Å": {"Ge42": "Ge49 2.44, Ge50 2.44, Ge37 2.46, Ge34 2.48", "Ge49": "H73 1.53, Ge42 2.44, Ge41 2.45, Ge52 2.49", "O81": "H83 0.96, H82 0.99", "H82": "O81 0.99", "N84": "H85 1.02, H86 1.02, H87 1.02", "H85": "N84 1.02"}, "hirshfeld_charges_e": {"Ge42": 0.02, "Ge49": 0.07, "O81": -0.29, "H82": 0.09, "N84": -0.23, "H85": 0.11}, "gap_eV": {"r²SCAN+rVV10": 1.38, "HSE06-D3(BJ)": 1.74}, "dipole_e_Å": 0.21}, {"state": "the path's start", "is": "a minimum", "energy_eV": -0.53, "lengths_Å": {"Ge49–O81": 2.93, "N84–H82": 1.79, "H73–H85": 3.02, "O81–H82": 1.0, "N84–H85": 1.02, "Ge49–H73": 1.54}}, {"state": "the saddle", "is": "a saddle", "energy_eV": 0.67, "lengths_Å": {"Ge49–O81": 1.87, "N84–H82": 1.03, "H73–H85": 1.07, "O81–H82": 1.93, "N84–H85": 1.25, "Ge49–H73": 1.84}, "angles_deg": {"H82–O81–Ge49": 111, "H73–Ge49–O81": 80, "O81–H82–N84": 126, "H85–N84–H82": 98, "N84–H85–H73": 168, "Ge49–H73–H85": 115}, "imaginary_wavenumber_per_cm": 725, "bonded_neighbours_Å": {"Ge49": "H73 1.84, O81 1.87, Ge41 2.49, Ge52 2.53, Ge42 2.58", "H73": "Ge49 1.84", "O81": "H83 0.97, Ge49 1.87", "H82": "N84 1.03", "N84": "H87 1.01, H86 1.02, H82 1.03, H85 1.25", "H85": "N84 1.25"}, "hirshfeld_charges_e": {"Ge49": 0.17, "H73": -0.11, "O81": -0.31, "H82": 0.13, "N84": -0.11, "H85": 0.05}, "gap_eV": {"r²SCAN+rVV10": 1.33, "HSE06-D3(BJ)": 1.68}, "dipole_e_Å": 0.53}, {"state": "the path's end", "is": "a minimum", "energy_eV": -0.46, "lengths_Å": {"Ge49–O81": 1.82, "N84–H82": 1.02, "H73–H85": 0.75, "O81–H82": 2.04, "N84–H85": 3.95, "Ge49–H73": 4.05}, "stiff_vibrations_per_cm": [1635, 1668, 2075, 3397, 3518, 3555, 3782, 4331], "bonded_neighbours_Å": {"Ge49": "O81 1.82, Ge41 2.45, Ge42 2.45, Ge52 2.51", "H73": "H85 0.75", "O81": "H83 0.96, Ge49 1.82", "H82": "N84 1.02", "N84": "H87 1.01, H86 1.02, H82 1.02", "H85": "H73 0.75"}, "hirshfeld_charges_e": {"Ge49": 0.17, "H73": -0.01, "O81": -0.29, "H82": 0.07, "N84": -0.27, "H85": -0.01}, "gap_eV": {"r²SCAN+rVV10": 1.39, "HSE06-D3(BJ)": 1.75}, "dipole_e_Å": 0.1}, {"state": "the surface after the step", "is": "a minimum", "lengths_Å": {"Ge49–O81": 1.8}, "stiff_vibrations_per_cm": [2076, 3786], "bonded_neighbours_Å": {"Ge49": "O81 1.80, Ge41 2.45, Ge42 2.46, Ge52 2.52", "O81": "H83 0.96, Ge49 1.80"}, "hirshfeld_charges_e": {"Ge49": 0.17, "O81": -0.32}, "gap_eV": {"r²SCAN+rVV10": 1.39, "HSE06-D3(BJ)": 1.75}, "band_edges_from_the_vacuum_eV": {"r²SCAN+rVV10": {"highest_filled": -4.95, "lowest_empty": -3.56}, "HSE06-D3(BJ)": {"highest_filled": -5.14, "lowest_empty": -3.4}}, "dipole_e_Å": -0.04}, {"state": "the first leaving gas", "is": "a molecule of H₂", "lengths_Å": {"H73–H85": 0.74}, "stiff_vibrations_per_cm": [4375], "bonded_neighbours_Å": {"H73": "H85 0.74", "H85": "H73 0.74"}, "hirshfeld_charges_e": {"H73": 0.0, "H85": 0.0}, "homo_lumo_gap_eV": {"r²SCAN+rVV10": 10.86, "HSE06-D3(BJ)": 11.46}}, {"state": "the second leaving gas", "is": "a molecule of NH₃", "lengths_Å": {"N84–H82": 1.01}, "stiff_vibrations_per_cm": [1661, 1662, 3443, 3564, 3565], "bonded_neighbours_Å": {"H82": "N84 1.01", "N84": "H87 1.01, H86 1.01, H82 1.01"}, "hirshfeld_charges_e": {"H82": 0.1, "N84": -0.3}, "homo_lumo_gap_eV": {"r²SCAN+rVV10": 6.21, "HSE06-D3(BJ)": 6.76}}]}, "structures": {"about": "Positions in Å of the reacting groups and the atoms that hold them, with the vacuum along +z. The minima and saddles are r²SCAN+rVV10's. The slab is periodic in its plane, so two bonded atoms may be printed a cell apart.", "the path's start": "Ge41 4.36 4.15 14.04; Ge42 7.15 6.96 14.05; Ge49 6.26 5.06 15.32; Ge52 8.01 3.30 15.25; H73 5.97 5.32 16.81; O81 4.42 7.28 15.85; H82 3.89 6.74 16.50; H83 4.15 6.91 15.00; N84 2.90 5.74 17.60; H85 3.08 4.75 17.47; H86 1.90 5.87 17.43; H87 3.07 5.96 18.57", "the saddle": "Ge41 4.29 4.19 14.06; Ge42 7.09 6.91 14.06; Ge49 6.13 5.02 15.53; Ge52 8.01 3.34 15.34; H73 5.43 3.87 16.78; O81 5.92 6.19 16.97; H82 4.24 5.87 17.87; H83 6.31 7.03 16.72; N84 3.75 4.97 17.92; H85 4.61 4.27 17.34; H86 2.88 5.00 17.40; H87 3.58 4.69 18.88", "the path's end": "Ge41 4.30 4.16 14.06; Ge42 7.16 7.01 13.99; Ge49 6.21 5.12 15.23; Ge52 7.99 3.34 15.27; H73 5.55 2.53 18.28; O81 5.73 5.56 16.93; H82 3.69 5.65 17.01; H83 6.42 6.08 17.37; N84 2.71 5.63 16.72; H85 5.57 3.25 18.08; H86 2.26 6.41 17.18; H87 2.30 4.79 17.11"}, "run_times": ["search for the step's paths with the learned potential PET-MAD and D3(BJ) (87 atoms): 4,311 s on 16 vCPUs (AMD EPYC).", "starts for a second search with the learned potential PET-MAD and D3(BJ) (87 atoms): 319 s on 8 vCPUs (AMD EPYC).", "searches for saddles and their ends with a learned potential, and not DFT (87 atoms): 112 s on one shared H100.", "single points on a second search's paths with the learned potential PET-MAD and D3(BJ) (87 atoms): 43 s on 4 vCPUs (AMD EPYC).", "search for the lowest product with the learned potential PET-MAD and D3(BJ), 2 runs (83 to 87 atoms): 134 to 135 s each on 16 vCPUs (AMD EPYC).", "first guesses at the step's saddles with the learned potential PET-MAD and D3(BJ) (83 atoms): 176 s on 16 vCPUs (AMD EPYC).", "relaxations with a learned potential, and not DFT (81 atoms): 16 s on one shared H100.", "checks of the proposed structures with the learned potential PET-MAD and D3(BJ) (83 atoms): 27 s on 8 vCPUs (AMD EPYC).", "single points of a molecule or a capped cluster in HSE06-D3(BJ), ωB97M-V, r²SCAN+rVV10, in a triple-zeta basis, in PySCF, 9 runs (2 to 21 atoms): 5 to 218 s each on 8 vCPUs (AMD EPYC, Intel Xeon).", "CCSD(T) of a molecule or a capped cluster in a triple-zeta basis, with MP2 in a quadruple-zeta one, in PySCF, 5 runs (14 to 21 atoms): 367 to 2,170 s each on 16 vCPUs (AMD EPYC).", "CCSD(T) of a molecule or a capped cluster in a triple-zeta basis, with MP2 in a quadruple-zeta one, in PySCF, 4 runs (2 to 4 atoms): 5 to 10 s each on 8 vCPUs (AMD EPYC, Intel Xeon)."]}